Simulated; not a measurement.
{"formula": "C12H22ClNO4", "space_group": "P2_1", "property": "band gap under pressure", "method": {"name": "r²SCAN+rVV10, from cells of slightly less and more volume with the shape and atoms relaxed, at 0 K", "program": "dft", "known_error": "In our tests of r²SCAN on nine mostly stiff crystals without moments, the gap's dE/d ln V was on average 1.0 eV from the measured one and its dE/dP 7 meV per GPa, though a soft crystal's error per GPa can be many times that."}, "notes": ["Its molecules, chains or layers are only weakly bound to one another, so the modulus, and any slope per GPa, is rough.", "The remaining notes are on the crystal's structure and ground state.", "In a crystal of molecules, the gap in r²SCAN+rVV10 was typically 35 to 45% narrower than by G₀W₀ in our tests."], "caution": "Some of these results are doubtful; see the notes after them.", "structure": {"cell": {"a": 6.165, "b": 7.73, "c": 13.803, "beta": 100.13}, "sites": [["C", "2a", -0.009, 0, 0.3169], ["C", "2a", 0.0131, 0.5832, 0.5833], ["C", "2a", -0.0011, 0.6072, 0.3129], ["C", "2a", 0.0087, 0.612, 0.992], ["C", "2a", 0.0471, 0.6518, 0.2102], ["C", "2a", 0.1757, 0.8676, 0.3216], ["C", "2a", 0.1747, 0.5149, 0.1646], ["C", "2a", 0.2123, 0.1571, 0.4604], ["C", "2a", 0.3917, 0.0192, 0.4677], ["C", "2a", 0.3982, 0.9416, 0.3664], ["C", "2a", 0.4011, 0.4782, 0.2253], ["C", "2a", 0.4781, 0.8283, 0.8116], ["H", "2a", 0.0198, 0.0989, 0.2638], ["H", "2a", 0.0599, 0.4869, 0.5325], ["H", "2a", 0.0604, 0.6351, 0.9217], ["H", "2a", 0.0355, 0.4733, 0.3349], ["H", "2a", 0.0998, -0.0001, 0.0136], ["H", "2a", 0.0786, 0.223, 0.9857], ["H", "2a", 0.1076, 0.1798, 0.8394], ["H", "2a", 0.0747, 0.3981, 0.1524], ["H", "2a", 0.1392, 0.6844, 0.5907], ["H", "2a", 0.1668, 0.4396, 0.7138], ["H", "2a", 0.1744, 0.132, 0.6838], ["H", "2a", 0.2068, 0.2135, 0.5325], ["H", "2a", 0.2533, 0.2632, 0.4138], ["H", "2a", 0.3083, 0.6887, 0.0753], ["H", "2a", 0.3033, 0.4893, 0.0331], ["H", "2a", 0.3569, 0.916, 0.5174], ["H", "2a", 0.3824, 0.4476, 0.301], ["H", "2a", 0.4404, 0.0413, 0.3167], ["H", "2a", 0.4676, 0.0981, 0.134], ["H", "2a", 0.4475, 0.5736, 0.5009], ["H", "2a", 0.4796, 0.3383, 0.6299], ["H", "2a", 0.496, 0.0934, 0.7715], ["O", "2a", 0.14, 0.7179, 0.3773], ["O", "2a", 0.1807, 0.8035, 0.225], ["O", "2a", 0.281, 0.8276, 0.8111], ["O", "2a", 0.3874, 0.1978, 0.1578], ["N", "2a", 0.2101, 0.5778, 0.0657], ["Cl", "2a", 0.44, 0.374, 0.923]], "relaxed_in": "r²SCAN+rVV10", "starting_structure": "a measured one from the Crystallography Open Database"}, "values": {"gap_slope_with_pressure_meV_per_GPa": -84.6, "gap_slope_with_log_volume_eV": 1.25, "least_direct_gap_slope_with_log_volume_eV": null, "hydrostatic_bulk_modulus_GPa": 14.8}, "ground_state": {"method": "r²SCAN+rVV10", "program": "dft", "energy_above_hull_meV_per_atom": 135, "band_gap_eV": 5.03, "magnetic_order": "none"}, "notes_on_the_results": {"notes": ["With 2% less and more volume (steps of 0.02 in ln V), and the shape and atoms relaxed, the pressure changes by +0.32 and −0.27 GPa, which is a bulk modulus of 14.8 GPa. Each 1% of volume changes a by 0.19%, b by 0.35% and c by 0.43%, and the angles too.", "The r²SCAN+rVV10 gap changes by −25 meV when squeezed and by +25 meV when stretched, so dE/d ln V is 1.25 eV and dE/dP is −84.6 meV per GPa.", "The least direct gap changes by −29 meV when squeezed and by +16 meV when stretched. Those make no single slope. The squeezed side alone gives a dE/d ln V of 1.43 eV and the stretched side 0.78, and neither counts as a result.", "The remaining notes are on the crystal's structure and ground state.", "Its volume ends 6% smaller than in the measured structure from which it began. The calculation leaves out thermal and zero-point expansion."]}, "run_times": {"this_property": ["r²SCAN+rVV10 relaxation in a fixed cell, 7 runs (80 atoms, 60 k-points): from 65 s (1 step) to 3.3 min (10 steps) on 16 vCPUs (Intel Xeon), summing to 17 min.", "r²SCAN+rVV10 single point with band energies, 3 runs (80 atoms, 16 k-points, bands at 37 k-points): 30 to 53 s each on 16 vCPUs (Intel Xeon), summing to 2.1 min.", "Together these used 5.2 vCPU-hours."]}}